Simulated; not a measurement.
{"formula": "Na2UO2Cl4", "space_group": "C2/m", "property": "effective masses", "method": {"name": "r²SCAN+rVV10 without spin–orbit coupling or phonons, as the bare bands' conductivity masses, averaged over each edge's carriers at 300 K", "program": "The DFT code and BoltzTraP2 26.3.1"}, "notes": ["A carrier's mass is the harmonic mean over directions.", "The distance to the next band is the least at one k-point, among the states within 0.1 eV of the edge.", "A density-of-states mass gives the effective density of states at 300 K, and can lie under the conductivity mass where a band isn't parabolic.", "Values are capped at 50 mₑ. A heavier mass is only rough, and the interpolation's noise can make it far too light.", "In reality an actinide's 5f bands are much changed by spin–orbit coupling and by correlation, which are left out, so the figures for any edge that is made of them are only a rough guide.", "Coordinates of k are in the reciprocal axes of the conventional cell.", "The remaining notes are on the crystal's structure and ground state.", "Where empty 5f levels set the gap, that in r²SCAN+rVV10 can be far narrower than a hybrid functional's, and we haven't tested it against measurement.", "With spin–orbit coupling a gap in r²SCAN+rVV10 is usually too narrow, so it needn't be nearer the real one than the gap without."], "caution": "Some of these results are doubtful; see the notes after them.", "values": {"electron_mass_mₑ": "over 50", "electron_masses_by_direction_mₑ": {"along c": "over 50", "along b": "over 50", "normal to the bc plane": "over 50"}, "electron_density_of_states_mass_mₑ": 40, "effective_density_of_conduction_states_at_300_K_per_cm3": 6.4e+21, "conduction_bottom_at": "zone-boundary point k = (0, 0, 0.5)", "distance_to_the_next_conduction_band_eV": 0.13, "hole_mass_mₑ": 8.4, "hole_masses_by_direction_mₑ": {"at 4° from c": 4.3, "along b": 12, "at 4° from the normal to the bc plane": 24}, "hole_density_of_states_mass_mₑ": 11, "effective_density_of_valence_states_at_300_K_per_cm3": 8.5e+20, "valence_top_at": "near k = (0, 0.71, 0)", "distance_to_the_next_valence_band_eV": 0.0}, "structure": {"cell": {"a": 11.469, "b": 7.446, "c": 6.308, "beta": 106.11}, "sites": [["Na", "4i", 0.2249, 0, 0.6258], ["U", "2a", 0, 0, 0], ["O", "4i", 0.1324, 0, 0.904], ["Cl", "8j", 0.098, 0.244, 0.3062]], "relaxed_in": "r²SCAN+rVV10", "starting_structure": "a calculated one from the Alexandria database"}, "ground_state": {"method": "r²SCAN+rVV10", "program": "dft", "energy_above_hull_meV_per_atom": 57, "magnetic_order": "none"}, "notes_on_the_results": {"notes": ["The conduction band comes within 0.02 eV of its bottom at a point near k = (0, 0.71, 0) too.", "Electrons, whose edge lies at the zone-boundary point k = (0, 0, 0.5): 920 mₑ along c, 5000 along b and 28000 normal to the bc plane, with a harmonic mean of 2300. Their band comes within 0.02 eV of that edge at a point near k = (0, 0.71, 0), where the gap counts as direct. Their density-of-states mass, with all bands and valleys, is 40.1 mₑ. At the edge's own wavevector, the next band lies 0.18 eV higher. Among the states within 0.1 eV of the edge, that vertical distance falls to about 0.13 eV.", "HSE06 puts the valence top at zone-boundary point k = (1, 0, 0), so the holes' masses may differ from these."], "on_the_method": {"known_error": "We have no test on bands as narrow as its electrons' and holes', whose masses depend strongly on the functional, and whose real carriers often hop as small polarons."}}, "run_times": {"this_property": ["r²SCAN+rVV10 single point with band energies, 4 runs (9 atoms, 36 k-points): from 6 s (bands at 320 k-points) to 10 s (bands at 60 k-points) on 16 vCPUs, summing to 31 s.", "r²SCAN+rVV10 single point with band energies, 2 runs (9 atoms, 36 k-points): 10 s (bands at 1 k-point) and 19 s (bands at 53 k-points) on 4 vCPUs (Intel Xeon).", "BoltzTraP2, band interpolation and Boltzmann transport (9 atoms, 9 bands, 370 irreducible k-points): 7 s on 4 vCPUs (Intel Xeon).", "Together these used 11 vCPU-minutes."]}}